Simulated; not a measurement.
{"formula": "BaSrAsCl", "space_group": "R3m", "property": "band gap", "method": {"name": "HSE06, without phonons or spin–orbit coupling, but for the values that name the coupling", "program": "dft", "known_error": "In our tests on 150 semiconductors to which it gave 1 to 4 eV, HSE06 missed the measured gap by 0.3 eV on average, and was up to about 1 eV too narrow in ionic ones."}, "notes": ["In our tests on 16 gaps under 4 eV, HSE06 with the coupling was 0.2 eV narrower than measured on average, and it can be 1 eV narrower in an ionic crystal.", "Coordinates of k are in the reciprocal axes of the conventional cell."], "structure": {"cell": {"a": 4.606, "c": 21.706}, "sites": [["Ba", "3a", 0, 0, 0], ["Sr", "3a", 0, 0, 0.4857], ["As", "3a", 0, 0, 0.7477], ["Cl", "3a", 0, 0, 0.2388]], "relaxed_in": "r²SCAN+rVV10", "starting_structure": "a calculated one from the Open Quantum Materials Database"}, "values": {"band_gap_eV": 1.85, "gap_type": "indirect", "valence_top_at": "Γ", "conduction_bottom_at": "zone-boundary point k = (0, 0.5, 1)", "least_direct_gap_eV": 1.95, "least_direct_gap_at": "zone-boundary point k = (0, 0.5, 1)", "band_gap_with_spin_orbit_eV": 1.78}, "ground_state": {"method": "r²SCAN+rVV10", "program": "dft", "energy_above_hull_meV_per_atom": 20, "band_gap_eV": 1.42, "magnetic_order": "none"}, "notes_on_the_results": {"notes": ["The gap with spin–orbit coupling is HSE06's, less the 0.07 eV that the coupling takes from the gap in r²SCAN on this structure."]}, "run_times": {"this_property": ["HSE06 single point with band energies (4 atoms, 108 k-points, bands at 2 k-points): 8 s on 16 vCPUs (AMD EPYC).", "r²SCAN single point, 2 runs (4 atoms): 3 s (108 k-points) and 5 s (320 k-points) on 4 vCPUs (AMD EPYC).", "r²SCAN single point with band energies, 2 runs (4 atoms, 108 k-points): 5 s (bands at 8 k-points) and 6 s (bands at 68 k-points) on 4 vCPUs.", "r²SCAN+SOC single point with band energies (4 atoms, 108 k-points, with a search for the band edges over many further k-points): 5 s on 16 vCPUs (AMD EPYC).", "Together these used 4.7 vCPU-minutes.", "Of these, the runs added for a study of the band edges with spin–orbit coupling (methods run: r²SCAN, r²SCAN+SOC) used 2.6 vCPU-minutes.", "A calculation may also rest on runs that weren't added for it."]}}